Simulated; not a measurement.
{"formula": "Sr2Pd3ZnSb4", "space_group": "P-4m2", "property": "Mössbauer parameters", "of": {"nucleus": "121Sb"}, "method": {"name": "r²SCAN", "program": "dft", "known_error": "In our tests its isomer shifts missed 16 measured ones by 0.5 mm/s on average, and its quadrupole couplings missed 83 measured ones of various elements, three of them Sb's, by 10% in the median."}, "notes": ["The parameters are for atoms at rest. Velocities are for the γ ray of 37.13 keV. The coupling is eQVzz, for the ground level's tabulated quadrupole moment Q of −543 mb (Stone, IAEA, INDC(NDS)-0833, 2021). A site's number counts its element's sites in the structure's order.", "The isomer shift is against InSb, from the density at the nucleus by a straight line that is fitted to the measured shifts of 16 sites. In our tests that line put InSb itself at +0.47 mm/s, and not at zero. How well it ranks similar crystals hasn't been tested.", "Spin–orbit coupling is left out, which can move the gradients at and beside Sb. In our tests it moved some heavy elements' by next to nothing, and Bi's in Bi₂Se₃ by over half."], "structure": {"cell": {"a": 4.612, "c": 11.13}, "sites": [["Sr", "2g", 0, 0.5, 0.2479], ["Pd", "1a", 0, 0, 0], ["Pd", "2g", 0, 0.5, 0.6279], ["Zn", "1b", 0.5, 0.5, 0], ["Sb", "1c", 0.5, 0.5, 0.5], ["Sb", "1d", 0, 0, 0.5], ["Sb", "2g", 0, 0.5, 0.866]], "relaxed_in": "r²SCAN", "starting_structure": "a calculated one from the Alexandria database"}, "values": {"sites": {"Sb1": {"isomer_shift_mm_per_s": -0.73, "quadrupole_coupling_mm_per_s": 9.77, "Vzz_1e21_V_per_m2": -22.3, "asymmetry": 0, "Vzz_axis": "along c"}, "Sb2": {"isomer_shift_mm_per_s": -0.85, "quadrupole_coupling_mm_per_s": 9.78, "Vzz_1e21_V_per_m2": -22.3, "asymmetry": 0, "Vzz_axis": "along c"}, "Sb3": {"isomer_shift_mm_per_s": 1.29, "quadrupole_coupling_mm_per_s": -2.47, "Vzz_1e21_V_per_m2": 5.63, "asymmetry": 0.1, "Vzz_axis": "at right angles to c"}}, "mean_isomer_shift_mm_per_s": 0.25}, "ground_state": {"method": "r²SCAN", "program": "dft", "energy_above_hull_meV_per_atom": 22, "magnetic_order": "none"}, "notes_on_the_results": {"notes": ["By Löwdin's projections, Sb1's valence shell holds 1.62 s and 3.39 p electrons, of which the p orbital along the axis of Vzz holds 1.30 electrons, and the two across it 1.04 each on average; Sb2's valence shell holds 1.63 s and 3.36 p electrons, of which the p orbital along the axis of Vzz holds 1.29 electrons, and the two across it 1.03 each on average; Sb3's valence shell holds 1.56 s and 3.90 p electrons, of which the p orbital along the axis of Vzz holds 1.32 electrons, and the two across it 1.29 each on average. These counts move charge from anions to cations, so they compare only between sites with like neighbours, and to about 0.03 electron. In our tests such counts followed large changes of a gradient, but not always those of about 10%. In a few test crystals an s electron was worth about −19 mm/s of shift, and a p electron +1."]}, "run_times": {"this_property": ["r²SCAN single point with electric field gradients (10 atoms, 1,620 k-points): 30 s on 16 vCPUs (AMD EPYC).", "r²SCAN single point with electric field gradients (10 atoms, 784 k-points): 49 s on 4 vCPUs (AMD EPYC).", "r²SCAN single point (10 atoms, 384 k-points): 44 s on 4 vCPUs (AMD EPYC).", "Together these used 14 vCPU-minutes."]}}